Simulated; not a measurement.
{"series": "Ti on Ge in rutile GeO₂", "what_changes": "the dopant's concentration, and with it the shape of its ordered array", "about": "These values are gathered from the members' own records, and the series may have further members that aren't given here. A pair of members is compared in the methods that have both. The methods disagree on it if two put it in opposite orders, each by more than any stated margin, and it's otherwise too close to tell if one is within that margin. Signs are counted likewise. A percentage is null where the mean size is within the margin. Agreement between methods doesn't show that they're right.", "quantities": [{"quantity": "free electrons for each dopant, with holes negative", "methods_and_checks": ["Plane-wave PAW calculations in VASP 6.6.1 (our patched build) of ordered supercells with the undoped lattice, on r²SCAN's structures (with rVV10 in a layered host), with no spin–orbit coupling. Our own script unfolds their bands onto the host's."], "members": [{"member": "2.08% of the Ge sites (7.5×10²⁰ cm⁻³)", "note": "In TASK and LAK other states lie between the host's edges, so the cell's own gap is narrower.", "r²SCAN": 0.0, "TASK": 0.0, "LAK": 0.0}, {"member": "4.17% of the Ge sites (1.5×10²¹ cm⁻³)", "note": "In TASK and LAK other states lie between the host's edges, so the cell's own gap is narrower.", "HSE06": 0.0, "r²SCAN": 0.0, "TASK": 0.0, "LAK": 0.0}, {"member": "6.25% of the Ge sites (2.2×10²¹ cm⁻³)", "note": "In r²SCAN, TASK and LAK other states lie between the host's edges, so the cell's own gap is narrower.", "HSE06": 0.0, "r²SCAN": 0.0, "TASK": 0.0, "LAK": 0.0}], "agreement": {"margin": 0.15, "all methods": {"on_each_member's_sign": {"agree": 0, "disagree": 0, "too_close_to_tell": 3}, "on_each_pair's_order": {"agree": 0, "disagree": 0, "too_close_to_tell": 3}}, "TASK against r²SCAN": {"on_each_member's_sign": {"agree": 0, "disagree": 0, "too_close_to_tell": 3}, "on_each_pair's_order": {"agree": 0, "disagree": 0, "too_close_to_tell": 3}, "mean_difference": 0.0, "mean_absolute_difference_as_percent_of_the_mean_size": null, "mean_absolute_difference_in_changes_between_members_as_percent_of_their_mean_size": null}, "LAK against r²SCAN": {"on_each_member's_sign": {"agree": 0, "disagree": 0, "too_close_to_tell": 3}, "on_each_pair's_order": {"agree": 0, "disagree": 0, "too_close_to_tell": 3}, "mean_difference": 0.0, "mean_absolute_difference_as_percent_of_the_mean_size": null, "mean_absolute_difference_in_changes_between_members_as_percent_of_their_mean_size": null}, "HSE06 against r²SCAN": {"on_each_member's_sign": {"agree": 0, "disagree": 0, "too_close_to_tell": 2}, "on_each_pair's_order": {"agree": 0, "disagree": 0, "too_close_to_tell": 1}, "mean_difference": 0.0, "mean_absolute_difference_as_percent_of_the_mean_size": null, "mean_absolute_difference_in_changes_between_members_as_percent_of_their_mean_size": null}}}, {"quantity": "the gap between the cell's own filled and empty bands, at the undoped lattice, in eV", "methods_and_checks": ["Plane-wave PAW calculations in VASP 6.6.1 (our patched build) of ordered supercells with the undoped lattice, on r²SCAN's structures (with rVV10 in a layered host), with no spin–orbit coupling. Our own script unfolds their bands onto the host's. It's over the k-points that were run, and counts the dopant's own bands. It's negative where they overlap, and isn't given where the carriers are clearly free or a band is partly filled."], "members": [{"member": "2.08% of the Ge sites (7.5×10²⁰ cm⁻³)", "note": "In TASK and LAK other states lie between the host's edges, so the cell's own gap is narrower.", "r²SCAN": 2.548, "TASK": 3.126, "LAK": 2.896}, {"member": "4.17% of the Ge sites (1.5×10²¹ cm⁻³)", "note": "In TASK and LAK other states lie between the host's edges, so the cell's own gap is narrower.", "HSE06": 3.909, "r²SCAN": 2.639, "TASK": 3.124, "LAK": 2.891}, {"member": "6.25% of the Ge sites (2.2×10²¹ cm⁻³)", "note": "In r²SCAN, TASK and LAK other states lie between the host's edges, so the cell's own gap is narrower.", "HSE06": 3.977, "r²SCAN": 2.614, "TASK": 3.089, "LAK": 2.85}], "agreement": {"margin": 0.01, "all methods": {"on_each_member's_sign": {"agree": 3, "disagree": 0}, "on_each_pair's_order": {"agree": 0, "disagree": 2, "too_close_to_tell": 1}}, "TASK against r²SCAN": {"on_each_member's_sign": {"agree": 3, "disagree": 0}, "on_each_pair's_order": {"agree": 1, "disagree": 1, "too_close_to_tell": 1}, "mean_difference": 0.513, "mean_absolute_difference_as_percent_of_the_mean_size": 19.7, "mean_absolute_difference_in_changes_between_members_as_percent_of_their_mean_size": 113.2}, "LAK against r²SCAN": {"on_each_member's_sign": {"agree": 3, "disagree": 0}, "on_each_pair's_order": {"agree": 1, "disagree": 1, "too_close_to_tell": 1}, "mean_difference": 0.279, "mean_absolute_difference_as_percent_of_the_mean_size": 10.7, "mean_absolute_difference_in_changes_between_members_as_percent_of_their_mean_size": 123.1}, "HSE06 against r²SCAN": {"on_each_member's_sign": {"agree": 2, "disagree": 0}, "on_each_pair's_order": {"agree": 0, "disagree": 1}, "mean_difference": 1.32, "mean_absolute_difference_as_percent_of_the_mean_size": 50.1, "mean_absolute_difference_in_changes_between_members_as_percent_of_their_mean_size": 372.0}}}, {"quantity": "the change in the gap between the host's band edges, at the undoped lattice, in eV", "methods_and_checks": ["Plane-wave PAW calculations in VASP 6.6.1 (our patched build) of ordered supercells with the undoped lattice, on r²SCAN's structures (with rVV10 in a layered host), with no spin–orbit coupling. Our own script unfolds their bands onto the host's. None of these functionals has the carriers' dynamical screening, which narrows a real doped crystal's gap, and only the hybrid has part of their exchange. The gap's narrowing by carriers missed our check: for Si in β-Ga₂O₃ and Zn in GaAs, HSE06 gave only about 12% of that inferred from measurements, and the meta-GGAs about 5%. For 11 isovalent dopants in tetrahedral hosts and In₂O₃, HSE06's change of gap, with the lattice free, always had the measured sign, and a median error of 0.02 eV, or 18% (15 to 34% in the meta-GGAs). It missed our check on the differences between one host's dopants. The array's shape matters. For 147 dopants in two shapes of cell, scaled to one concentration, r²SCAN's change of gap differed by a median of 0.012 eV (28% of it), and for one in ten by over 0.04 eV, or more than its own size. The edges are the host's own, at Γ and at Γ, and each is the mean of any states that the dopant splits, at one k-point of the cell. Its own states, a split-off one or another valley may lie further into the gap."], "members": [{"member": "2.08% of the Ge sites (7.5×10²⁰ cm⁻³)", "note": "In TASK and LAK other states lie between the host's edges, so the cell's own gap is narrower.", "r²SCAN": 0.095, "TASK": 0.094, "LAK": 0.101}, {"member": "4.17% of the Ge sites (1.5×10²¹ cm⁻³)", "note": "In TASK and LAK other states lie between the host's edges, so the cell's own gap is narrower.", "HSE06": 0.188, "r²SCAN": 0.185, "TASK": 0.189, "LAK": 0.2}, {"member": "6.25% of the Ge sites (2.2×10²¹ cm⁻³)", "note": "In r²SCAN, TASK and LAK other states lie between the host's edges, so the cell's own gap is narrower.", "HSE06": 0.258, "r²SCAN": 0.298, "TASK": 0.279, "LAK": 0.291}], "agreement": {"margin": 0.01, "all methods": {"on_each_member's_sign": {"agree": 3, "disagree": 0}, "on_each_pair's_order": {"agree": 3, "disagree": 0}}, "TASK against r²SCAN": {"on_each_member's_sign": {"agree": 3, "disagree": 0}, "on_each_pair's_order": {"agree": 3, "disagree": 0}, "mean_difference": -0.00533, "mean_absolute_difference_as_percent_of_the_mean_size": 4.2, "mean_absolute_difference_in_changes_between_members_as_percent_of_their_mean_size": 11.3}, "LAK against r²SCAN": {"on_each_member's_sign": {"agree": 3, "disagree": 0}, "on_each_pair's_order": {"agree": 3, "disagree": 0}, "mean_difference": 0.00467, "mean_absolute_difference_as_percent_of_the_mean_size": 4.8, "mean_absolute_difference_in_changes_between_members_as_percent_of_their_mean_size": 10.8}, "HSE06 against r²SCAN": {"on_each_member's_sign": {"agree": 2, "disagree": 0}, "on_each_pair's_order": {"agree": 1, "disagree": 0}, "mean_difference": -0.0185, "mean_absolute_difference_as_percent_of_the_mean_size": 8.9, "mean_absolute_difference_in_changes_between_members_as_percent_of_their_mean_size": 38.1}}}, {"quantity": "the change in the gap once the lattice is free, in eV", "methods_and_checks": ["Plane-wave PAW calculations in VASP 6.6.1 (our patched build) of ordered supercells with the undoped lattice, on r²SCAN's structures (with rVV10 in a layered host), with no spin–orbit coupling. Our own script unfolds their bands onto the host's. None of these functionals has the carriers' dynamical screening, which narrows a real doped crystal's gap, and only the hybrid has part of their exchange. The gap's narrowing by carriers missed our check: for Si in β-Ga₂O₃ and Zn in GaAs, HSE06 gave only about 12% of that inferred from measurements, and the meta-GGAs about 5%. For 11 isovalent dopants in tetrahedral hosts and In₂O₃, HSE06's change of gap, with the lattice free, always had the measured sign, and a median error of 0.02 eV, or 18% (15 to 34% in the meta-GGAs). It missed our check on the differences between one host's dopants. The array's shape matters. For 147 dopants in two shapes of cell, scaled to one concentration, r²SCAN's change of gap differed by a median of 0.012 eV (28% of it), and for one in ten by over 0.04 eV, or more than its own size. The edges are the host's own, at Γ and at Γ, and each is the mean of any states that the dopant splits, at one k-point of the cell. Its own states, a split-off one or another valley may lie further into the gap. To that is added the undoped host's change of gap, in r²SCAN, under the strain that would free the doped cell."], "members": [{"member": "2.08% of the Ge sites (7.5×10²⁰ cm⁻³)", "note": "In TASK and LAK other states lie between the host's edges, so the cell's own gap is narrower.", "r²SCAN": 0.059, "TASK": 0.058, "LAK": 0.065}, {"member": "4.17% of the Ge sites (1.5×10²¹ cm⁻³)", "note": "In TASK and LAK other states lie between the host's edges, so the cell's own gap is narrower.", "HSE06": 0.115, "r²SCAN": 0.112, "TASK": 0.116, "LAK": 0.126}, {"member": "6.25% of the Ge sites (2.2×10²¹ cm⁻³)", "note": "In r²SCAN, TASK and LAK other states lie between the host's edges, so the cell's own gap is narrower.", "HSE06": 0.148, "r²SCAN": 0.188, "TASK": 0.17, "LAK": 0.181}], "agreement": {"margin": 0.01, "all methods": {"on_each_member's_sign": {"agree": 3, "disagree": 0}, "on_each_pair's_order": {"agree": 3, "disagree": 0}}, "TASK against r²SCAN": {"on_each_member's_sign": {"agree": 3, "disagree": 0}, "on_each_pair's_order": {"agree": 3, "disagree": 0}, "mean_difference": -0.005, "mean_absolute_difference_as_percent_of_the_mean_size": 6.4, "mean_absolute_difference_in_changes_between_members_as_percent_of_their_mean_size": 17.1}, "LAK against r²SCAN": {"on_each_member's_sign": {"agree": 3, "disagree": 0}, "on_each_pair's_order": {"agree": 3, "disagree": 0}, "mean_difference": 0.00433, "mean_absolute_difference_as_percent_of_the_mean_size": 7.5, "mean_absolute_difference_in_changes_between_members_as_percent_of_their_mean_size": 16.3}, "HSE06 against r²SCAN": {"on_each_member's_sign": {"agree": 2, "disagree": 0}, "on_each_pair's_order": {"agree": 1, "disagree": 0}, "mean_difference": -0.0185, "mean_absolute_difference_as_percent_of_the_mean_size": 14.3, "mean_absolute_difference_in_changes_between_members_as_percent_of_their_mean_size": 56.6}}}, {"quantity": "the lattice's mean linear strain over the dopants' density, in Å³", "methods_and_checks": ["r²SCAN in VASP 6.6.1 (our patched build): the stress of an ordered supercell, relaxed at the undoped lattice, over the host's stiffness. Against measured lattices, for 17 dopants in Si, Ge, diamond, GaAs, GaSb and two oxides, the median error in the strain over the dopants' density was 0.25 Å³, or 9%, with every sign right, which passed our check. In those oxides, Nb's in SrTiO₃ was 1% too large, and Sn's in In₂O₃ 37% too small. It has no layered host."], "members": [{"member": "2.08% of the Ge sites (7.5×10²⁰ cm⁻³)", "note": "In TASK and LAK other states lie between the host's edges, so the cell's own gap is narrower.", "r²SCAN": 1.21}, {"member": "4.17% of the Ge sites (1.5×10²¹ cm⁻³)", "note": "In TASK and LAK other states lie between the host's edges, so the cell's own gap is narrower.", "r²SCAN": 1.21}, {"member": "6.25% of the Ge sites (2.2×10²¹ cm⁻³)", "note": "In r²SCAN, TASK and LAK other states lie between the host's edges, so the cell's own gap is narrower.", "r²SCAN": 1.21}]}]}